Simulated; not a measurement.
{"material": "amorphous SiO₂/largely crystalline HfO₂ with an oxide layer of 50% Be and 50% Ga", "family": "dipole layers between amorphous silica and largely crystalline hafnia", "design": {"dopant": "Be", "codopant": "Ga", "share": 50}, "added_cations_1e14_per_cm2": {"Be": 3.63, "Ga": 3.63}, "method": "Learned potentials made this structure. NEP89 quenched the two films, and PET-MAD relaxed them, and then, with every mass set to 25 u, melted the middle of the stack at 5000 K, held it at 3200 K for 4.5 ps, cooled it to 1400 K in 9 ps and then to 100 K, and relaxed it. r²SCAN at 500 eV (PAW, Γ point, dipole correction) then relaxed it for up to 12 steps, towards 0.12 eV/Å. Atoms tagged 0 stayed where the potentials put them, and those tagged 2 moved as one body. The undoped stacks' and crystalline oxides' values were calculated beforehand in the DFT code, with the same PAW files. A threshold shift is the vacuum step of a blank, which is the same stack with a layer of HfO₂, less this stack's.", "check_against_measurements": "This method missed its check: for six elements, differences between mean shifts were 0.32 V off, where 0.25 was allowed and predicting no change gives 0.44. That supports a large change's direction, and not its size. The other quantities are unchecked. No measured shift was compared for Be. No measured shift was compared for Ga.", "limits": "There is no silicon channel, gate metal or fixed charge, and the layer was put at the interface by hand. The potentials have no explicit long-range electrostatics. PET-MAD's energies favour large dipoles more than r²SCAN's do, so it probably exaggerates differences between layers. The slab's free faces can set its gap. The melt's height is fixed by an assumed volume for each oxide, which the added thickness mostly repeats.", "note": "This is one small glass. Its step scatters from glass to glass by 0.6 to 1.2 V, depending on the layer, so only the mean of many is a prediction. A state's shares are as the DFT code divides it among the atoms, and another division would give other shares.", "zero_of_the_shifts": "The blank only adds HfO₂ to HfO₂, which should shift nothing, yet its vacuum step lies 0.26 ± 0.05 V from that of the stack with no layer, for an unknown cause. So the zero of these shifts is unsure by about that much, and those from the blank were mostly more negative than the measured ones.", "threshold_shift_of_all_cells_V": {"mean": 0.03, "standard_error": 0.076, "cells": 126, "mean_from_the_stack_with_no_layer": 0.293}, "r2SCAN": {"vacuum_step_hafnia_less_silica_eV": -2.013, "slab_gap_eV": 3.682, "highest_filled_state_shares": {"Si": 0.01, "O": 0.93, "Hf": 0.01, "Ga": 0.04, "Be": 0.02}, "lowest_empty_state_shares": {"Si": 0.0, "O": 0.4, "Hf": 0.6, "Ga": 0.0, "Be": 0.0}, "threshold_shift_V": -0.292, "largest_force_left_eV_per_angstrom": 0.104, "dopants": {"Be": {"effective_coordination_number": 2.87, "oxygen_bond_angstrom": 1.561, "share_of_its_oxygens_on_Si": 0.69, "share_of_its_oxygens_on_Hf": 0.15}, "Ga": {"effective_coordination_number": 3.86, "oxygen_bond_angstrom": 1.84, "share_of_its_oxygens_on_Si": 0.67, "share_of_its_oxygens_on_Hf": 0.33}}, "Si_O_Si_bridges": 40, "oxygens_on_one_Si": 16, "O_O_bonds": 0}, "structure_from_the_learned_potentials": {"cell_angstrom": [10.5, 10.5, 28.0], "elements": "Si O Si Si Si O O Si O O Si O O O O O Si O Si O O O O Si O Si Si O O O O Si O O O Si Si Si O O O Si Si Si Si O Si O O O O O O Si O O Si O O O O O O O O O Si O O Si O O Hf Hf O O O O Hf O Hf O O O O O O O Hf O O O O Hf Hf O O O Hf Hf O O Hf Hf O O O Hf O O O O O O O Hf Hf O Hf O O O O O O O O Hf O Hf O Hf Hf O O Hf O Hf O Hf O Hf Hf O Ga Be O Be Ga O O O O Be O Ga Ga O O Be O O", "tags": "000101000001100001110101011000110100001110110110101011000011010011101011212221211122111211212222122122212211221122212211112211121211211221221111111111111111111111", "positions_angstrom": [[4.517, 4.554, 6.129], [3.075, 4.313, 6.822], [4.161, 9.939, 6.146], [8.153, 7.354, 14.273], [8.043, 7.101, 6.212], [4.242, 0.709, 10.168], [4.951, 3.144, 5.472], [3.866, 0.668, 8.627], [1.1, 3.578, 8.489], [8.564, 9.489, 8.577], [5.426, 1.963, 6.489], [10.107, 10.266, 10.694], [9.181, 0.71, 14.323], [9.339, 2.092, 8.217], [1.422, 2.11, 6.382], [8.844, 5.83, 5.615], [1.598, 0.598, 6.962], [6.678, 9.828, 12.568], [3.541, 1.484, 11.446], [8.107, 8.419, 10.818], [9.036, 8.365, 6.274], [3.79, 5.862, 11.763], [6.899, 2.22, 7.055], [7.07, 3.674, 13.137], [2.257, 0.732, 8.441], [4.406, 6.857, 10.514], [9.346, 9.016, 9.946], [7.51, 6.721, 7.709], [4.508, 1.939, 7.843], [8.569, 0.456, 6.32], [1.246, 6.417, 11.405], [1.53, 7.652, 10.379], [5.689, 4.797, 7.236], [10.353, 4.14, 15.204], [2.621, 10.382, 5.927], [6.006, 6.187, 8.008], [9.541, 4.578, 6.331], [8.461, 1.982, 6.836], [5.363, 8.017, 11.149], [5.445, 6.05, 9.54], [3.022, 7.287, 9.734], [9.264, 9.726, 7.11], [2.533, 1.533, 15.759], [2.267, 6.011, 12.623], [1.624, 3.633, 6.936], [1.93, 1.148, 11.348], [1.025, 10.339, 11.531], [5.227, 0.574, 5.674], [7.135, 7.303, 12.983], [0.638, 4.596, 6.071], [10.455, 2.586, 12.558], [5.017, 7.252, 7.287], [1.906, 9.052, 11.079], [6.821, 8.37, 11.821], [9.304, 4.631, 7.964], [4.519, 5.859, 5.138], [5.155, 7.275, 5.661], [0.322, 10.137, 7.155], [8.627, 4.43, 13.028], [3.756, 3.061, 11.394], [6.736, 7.377, 5.277], [2.199, 7.24, 13.681], [4.384, 8.617, 5.239], [4.37, 9.854, 7.785], [0.086, 7.932, 9.623], [9.54, 3.618, 10.387], [9.165, 3.202, 11.909], [8.979, 3.137, 5.814], [4.187, 0.798, 12.747], [10.008, 3.449, 8.849], [2.064, 4.577, 13.286], [7.683, 2.507, 12.095], [3.72, 2.893, 21.342], [1.957, 6.499, 18.685], [8.964, 1.482, 20.857], [3.722, 1.52, 22.816], [1.973, 4.011, 21.04], [5.564, 10.196, 17.215], [0.222, 2.896, 21.337], [7.206, 2.595, 19.213], [5.566, 1.085, 18.745], [2.009, 7.989, 17.26], [5.469, 1.482, 20.856], [3.718, 6.78, 22.787], [5.398, 7.724, 17.153], [0.214, 7.834, 19.174], [7.579, 8.656, 15.188], [1.975, 9.267, 21.028], [5.457, 6.432, 18.707], [1.374, 1.62, 14.64], [7.221, 4.341, 22.861], [0.255, 5.323, 18.872], [3.717, 4.338, 22.862], [0.224, 8.15, 21.308], [5.469, 5.489, 22.426], [8.969, 4.008, 21.045], [3.77, 2.599, 15.496], [3.727, 9.576, 22.846], [8.974, 0.226, 22.434], [0.063, 8.977, 17.315], [5.469, 4.008, 21.05], [0.223, 4.341, 22.855], [7.224, 8.147, 21.312], [3.716, 3.915, 17.497], [0.22, 6.78, 22.78], [5.466, 6.736, 20.834], [1.875, 2.346, 17.085], [8.981, 6.416, 18.758], [5.478, 9.265, 21.031], [1.973, 6.74, 20.83], [3.729, 2.634, 19.086], [7.186, 5.308, 19.022], [7.218, 1.522, 22.818], [0.225, 9.578, 22.846], [0.223, 1.522, 22.807], [9.009, 1.15, 18.688], [3.725, 8.148, 21.31], [7.218, 6.781, 22.789], [7.259, 3.848, 17.597], [3.757, 7.878, 19.175], [8.946, 2.519, 17.267], [2.936, 0.09, 16.301], [8.965, 6.737, 20.831], [7.227, 9.577, 22.851], [7.198, 7.843, 19.118], [3.699, 5.36, 18.956], [0.439, 0.049, 18.598], [1.972, 5.489, 22.419], [6.033, 0.544, 14.557], [7.218, 2.894, 21.343], [0.288, 2.593, 19.153], [7.24, 9.004, 17.41], [8.97, 5.488, 22.421], [2.013, 4.933, 17.144], [8.919, 4.978, 17.289], [5.476, 0.226, 22.435], [1.977, 1.484, 20.855], [0.122, 3.896, 17.353], [8.973, 9.266, 21.029], [1.976, 0.226, 22.432], [5.457, 4.889, 17.193], [2.002, 1.247, 18.841], [3.834, 9.062, 17.458], [0.499, 9.459, 15.436], [0.776, 8.343, 13.968], [4.461, 4.259, 11.915], [8.155, 5.952, 15.024], [5.468, 0.191, 13.135], [7.719, 10.294, 14.231], [8.892, 10.223, 17.21], [6.849, 3.279, 14.705], [5.814, 4.397, 12.545], [7.261, 0.038, 19.007], [9.121, 4.884, 14.558], [0.74, 10.017, 13.09], [5.578, 2.103, 15.31], [0.9, 3.314, 13.9], [5.754, 2.356, 17.148], [9.633, 7.645, 13.687], [0.138, 0.281, 14.401], [3.668, 0.053, 18.895], [9.002, 7.695, 17.225]]}, "structure_after_r2SCAN": {"cell_angstrom": [10.5, 10.5, 28.0], "elements": "Si O Si Si Si O O Si O O Si O O O O O Si O Si O O O O Si O Si Si O O O O Si O O O Si Si Si O O O Si Si Si Si O Si O O O O O O Si O O Si O O O O O O O O O Si O O Si O O Hf Hf O O O O Hf O Hf O O O O O O O Hf O O O O Hf Hf O O O Hf Hf O O Hf Hf O O O Hf O O O O O O O Hf Hf O Hf O O O O O O O O Hf O Hf O Hf Hf O O Hf O Hf O Hf O Hf Hf O Ga Be O Be Ga O O O O Be O Ga Ga O O Be O O", "tags": "000101000001100001110101011000110100001110110110101011000011010011101011212221211122111211212222122122212211221122212211112211121211211221221111111111111111111111", "positions_angstrom": [[4.517, 4.554, 6.129], [3.075, 4.313, 6.822], [4.161, 9.939, 6.146], [8.31, 7.422, 14.238], [8.043, 7.101, 6.212], [4.303, 0.696, 10.151], [4.951, 3.144, 5.472], [3.866, 0.668, 8.627], [1.1, 3.578, 8.489], [8.564, 9.489, 8.577], [5.426, 1.963, 6.489], [10.182, 10.289, 10.635], [9.35, 0.783, 14.328], [9.339, 2.092, 8.217], [1.422, 2.11, 6.382], [8.844, 5.83, 5.615], [1.598, 0.598, 6.962], [6.798, 9.865, 12.522], [3.639, 1.493, 11.43], [8.208, 8.411, 10.82], [9.036, 8.365, 6.274], [3.895, 5.875, 11.734], [6.899, 2.22, 7.055], [7.207, 3.741, 13.152], [2.257, 0.732, 8.441], [4.484, 6.888, 10.504], [9.408, 9.025, 9.917], [7.51, 6.721, 7.709], [4.508, 1.939, 7.843], [8.569, 0.456, 6.32], [1.339, 6.417, 11.356], [1.6, 7.665, 10.337], [5.689, 4.797, 7.236], [10.546, 4.216, 15.151], [2.621, 10.382, 5.927], [6.006, 6.187, 8.008], [9.541, 4.578, 6.331], [8.461, 1.982, 6.836], [5.457, 8.032, 11.145], [5.502, 6.048, 9.549], [3.109, 7.316, 9.717], [9.264, 9.726, 7.11], [2.721, 1.643, 15.733], [2.376, 6.027, 12.568], [1.624, 3.633, 6.936], [2.025, 1.175, 11.305], [1.104, 10.375, 11.468], [5.227, 0.574, 5.674], [7.233, 7.344, 12.997], [0.638, 4.596, 6.071], [10.586, 2.625, 12.515], [5.017, 7.252, 7.287], [1.962, 9.064, 11.04], [6.917, 8.387, 11.811], [9.304, 4.631, 7.964], [4.519, 5.859, 5.138], [5.155, 7.275, 5.661], [0.322, 10.137, 7.155], [8.762, 4.488, 13.006], [3.89, 3.066, 11.373], [6.736, 7.377, 5.277], [2.315, 7.272, 13.6], [4.384, 8.617, 5.239], [4.37, 9.854, 7.785], [0.15, 7.943, 9.584], [9.556, 3.641, 10.384], [9.266, 3.229, 11.919], [8.979, 3.137, 5.814], [4.283, 0.796, 12.729], [10.008, 3.449, 8.849], [2.215, 4.595, 13.241], [7.794, 2.532, 12.155], [4.024, 2.935, 21.276], [2.241, 6.568, 18.615], [9.267, 1.524, 20.791], [4.026, 1.563, 22.75], [2.277, 4.053, 20.974], [5.834, 10.294, 17.144], [0.525, 2.939, 21.272], [7.492, 2.655, 19.142], [5.854, 1.154, 18.693], [2.308, 8.08, 17.211], [5.773, 1.525, 20.79], [4.022, 6.823, 22.721], [5.688, 7.815, 17.123], [0.509, 7.892, 19.104], [7.779, 8.743, 15.147], [2.279, 9.31, 20.962], [5.748, 6.496, 18.642], [1.562, 1.668, 14.612], [7.525, 4.384, 22.795], [0.541, 5.391, 18.818], [4.021, 4.381, 22.796], [0.528, 8.193, 21.242], [5.773, 5.531, 22.36], [9.273, 4.05, 20.98], [3.984, 2.66, 15.432], [4.03, 9.619, 22.78], [9.278, 0.269, 22.368], [0.357, 9.058, 17.265], [5.772, 4.051, 20.984], [0.527, 4.383, 22.789], [7.527, 8.19, 21.246], [3.99, 4.015, 17.442], [0.524, 6.823, 22.714], [5.77, 6.778, 20.768], [2.092, 2.497, 17.033], [9.262, 6.49, 18.687], [5.782, 9.308, 20.965], [2.277, 6.783, 20.764], [4.007, 2.696, 19.007], [7.467, 5.366, 18.959], [7.522, 1.565, 22.752], [0.529, 9.621, 22.78], [0.527, 1.564, 22.741], [9.31, 1.224, 18.625], [4.029, 8.191, 21.244], [7.522, 6.823, 22.723], [7.536, 3.926, 17.528], [4.053, 7.928, 19.12], [9.234, 2.601, 17.218], [3.087, 0.25, 16.444], [9.269, 6.78, 20.765], [7.531, 9.62, 22.786], [7.501, 7.902, 19.058], [3.981, 5.42, 18.905], [0.738, 0.12, 18.549], [2.276, 5.531, 22.353], [6.219, 0.643, 14.473], [7.522, 2.937, 21.277], [0.581, 2.654, 19.1], [7.526, 9.093, 17.362], [9.274, 5.531, 22.355], [2.296, 5.054, 17.071], [9.196, 5.062, 17.231], [5.78, 0.269, 22.369], [2.28, 1.527, 20.789], [0.402, 3.981, 17.309], [9.277, 9.308, 20.963], [2.28, 0.269, 22.366], [5.73, 4.979, 17.136], [2.313, 1.304, 18.75], [4.12, 9.145, 17.454], [0.732, 9.509, 15.37], [0.914, 8.394, 13.892], [4.579, 4.27, 11.906], [8.342, 6.026, 15.003], [5.602, 0.244, 13.093], [7.894, 10.365, 14.147], [9.19, 10.301, 17.162], [7.041, 3.385, 14.734], [5.923, 4.422, 12.566], [7.547, 0.103, 18.937], [9.302, 4.956, 14.532], [0.834, 10.075, 13.031], [5.783, 2.168, 15.29], [1.046, 3.339, 13.852], [5.988, 2.451, 17.106], [9.764, 7.72, 13.602], [0.301, 0.326, 14.365], [3.981, 0.1, 18.916], [9.291, 7.779, 17.158]]}, "run_times": ["melt and quench of 2 cells with the learned potential PET-MAD, 64 runs (162 atoms): 2,162 to 5,181 s each on 4 vCPUs (AMD EPYC, Intel Xeon).", "r²SCAN relaxation, 127 runs (162 atoms): 99 to 544 s each on 16 vCPUs (AMD EPYC, Intel Xeon).", "HSE06 single point, 4 runs (162 atoms): 390 to 727 s each on 16 vCPUs (AMD EPYC, Intel Xeon)."]}